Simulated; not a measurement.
{"formula": "Y6Ge3TeS2", "space_group": "C2/m", "property": "Bader charges", "method": {"name": "r²SCAN+rVV10, with Bader's analysis of the density", "program": "our DFT code", "known_error": "In our tests on over 100 crystals, our DFT code's and VASP's mean charges of an element differed by 0.01 e in the median, and by about 0.3 e at most, in perchlorates, where our DFT code's match a calculation with all the electrons."}, "notes": ["Sites are numbered by element in the order of the structure's list, and are given only where an element's atoms differ by 0.05 e or more.", "A Bader charge is not an oxidation state: in a salt it's usually smaller, and in an alloy it also counts how the atoms share the space.", "Our own script averages the atoms' charges, and gives any maximum of the density on a bond between two like atoms of a non-metal or metalloid to those atoms.", "Electrons between the atoms, as in an electride, count as an atom's unless the density has a maximum there.", "The values leave out spin–orbit coupling."], "structure": {"cell": {"a": 17.967, "b": 4.108, "c": 8.281, "beta": 103.54}, "sites": [["Y", "4i", 0.1663, 0, 0.0866], ["Y", "4i", 0.1749, 0, 0.5841], ["Y", "4i", 0.4992, 0, 0.2303], ["Ge", "2a", 0, 0, 0], ["Ge", "4i", 0.3355, 0, 0.6692], ["Te", "2c", 0, 0, 0.5], ["S", "4i", 0.3313, 0, 0.1637]], "relaxed_in": "r²SCAN+rVV10", "starting_structure": "a calculated one from the Alexandria database"}, "values": {"mean_charges_e": {"Y": 1.75, "Ge": -2.03, "Te": -1.39, "S": -1.53}, "charges_of_unlike_sites_e": {"Y1": 1.79, "Y2": 1.75, "Y3": 1.72}, "mean_basin_volumes_Å3": {"Y": 16.1, "Ge": 34.1, "Te": 37.8, "S": 30.4}}, "ground_state": {"method": "r²SCAN+rVV10", "program": "our DFT code", "energy_above_hull_meV_per_atom": 54, "magnetic_order": "none"}, "run_times": {"this_property": ["Our DFT code, r²SCAN+rVV10 single point with Bader charges (12 atoms, 288 k-points): 23 s on 16 vCPUs (AMD EPYC)."]}}